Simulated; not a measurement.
{"material": "amorphous Si₄₅Al₄₁Zr₁₄ oxide", "nominal_atomic_percent": {"Al": 14.67, "O": 64.22, "Si": 16.1, "Zr": 5.01}, "how_its_cells_were_made": "The learned potential PET-MAD-S 1.6 cooled 6 melts of about 100 atoms (starting temperature 4100 to 4400 K) at 90 to 96 K/ps, with its pressure corrected to DFT's, to 45% of their starting temperature, and then to 300 K in a few ps. VASP, in r²SCAN+rVV10 without spin, then relaxed each glass's atoms and volume at 0 K. Springs kept the hot anions from pairing. So fast a quench leaves more disorder than a real glass has, and the composition may really crystallise or unmix.", "cell": "Number 5 of 6. One cell's values scatter about the glass's.", "atoms_in_the_cell": {"Al": 14, "O": 63, "Si": 16, "Zr": 5}, "structure": {"method": "A learned potential's quench, last relaxed in r²SCAN+rVV10 by our DFT code.", "cubic_cell_side_angstrom": 10.832, "positions_angstrom": {"Al": [[8.16, 1.04, 9.22], [2.66, 2.37, 5.0], [6.82, 9.51, 9.62], [4.53, 2.53, 2.36], [9.46, 4.92, 10.2], [9.95, 1.48, 1.07], [0.18, 2.22, 9.05], [1.5, 8.59, 4.72], [5.23, 5.06, 0.88], [4.13, 4.89, 9.09], [6.02, 4.87, 6.45], [3.52, 5.25, 5.93], [8.14, 2.76, 3.67], [0.84, 9.43, 8.76]], "O": [[2.82, 2.9, 1.92], [7.36, 6.94, 4.9], [5.95, 0.8, 5.98], [0.24, 9.76, 10.39], [1.98, 5.8, 1.64], [2.84, 1.27, 6.3], [8.62, 1.91, 7.8], [2.12, 10.75, 8.44], [6.87, 1.64, 10.25], [2.57, 4.04, 5.27], [4.34, 10.19, 7.46], [6.23, 8.88, 6.33], [8.65, 8.17, 6.91], [5.49, 10.46, 3.73], [3.21, 8.25, 1.39], [10.59, 3.98, 9.23], [2.44, 5.48, 9.11], [6.79, 10.63, 8.24], [8.3, 5.72, 9.26], [7.93, 4.44, 3.32], [0.58, 2.71, 7.39], [9.2, 8.05, 0.34], [8.67, 4.1, 0.68], [5.7, 10.14, 10.8], [0.09, 8.06, 5.59], [6.85, 5.9, 1.46], [5.09, 5.5, 5.08], [6.65, 1.94, 3.66], [4.29, 1.34, 9.63], [10.48, 9.86, 7.61], [9.39, 10.24, 5.28], [9.3, 1.89, 2.66], [9.35, 4.24, 6.8], [2.49, 7.43, 3.79], [1.2, 2.02, 3.91], [4.97, 1.12, 1.38], [5.59, 3.74, 1.88], [5.73, 8.16, 2.76], [0.54, 7.99, 1.74], [1.74, 2.08, 9.88], [0.42, 3.29, 1.36], [0.7, 9.87, 3.64], [10.77, 5.93, 0.02], [3.04, 10.41, 2.77], [0.58, 5.63, 7.34], [9.76, 1.56, 10.13], [4.54, 4.57, 7.41], [3.81, 4.34, 10.75], [6.69, 6.36, 7.32], [9.01, 2.22, 5.14], [7.0, 3.5, 6.28], [0.77, 0.93, 1.68], [2.75, 10.56, 0.11], [9.36, 6.22, 2.17], [2.89, 6.64, 6.75], [8.44, 10.16, 9.91], [6.66, 7.88, 9.39], [1.45, 7.86, 8.65], [4.34, 6.04, 2.21], [4.22, 1.98, 4.09], [9.46, 10.56, 1.44], [5.67, 5.54, 9.76], [2.27, 9.53, 5.97]], "Si": [[10.26, 7.06, 1.12], [2.95, 6.93, 2.32], [2.9, 10.64, 6.89], [9.55, 9.61, 0.14], [8.47, 2.89, 6.53], [5.49, 0.96, 10.69], [6.89, 6.37, 9.03], [9.91, 9.06, 6.33], [5.59, 1.04, 4.42], [10.77, 4.19, 7.52], [7.27, 7.66, 6.3], [2.76, 0.81, 9.78], [1.38, 2.33, 2.29], [8.23, 5.08, 1.87], [1.82, 6.5, 7.93], [5.86, 10.34, 6.94]], "Zr": [[1.77, 4.52, 0.27], [6.1, 6.43, 3.4], [1.6, 9.74, 1.62], [10.28, 0.51, 3.96], [4.72, 9.76, 2.04]]}}, "density": {"method": "The volume that VASP's r²SCAN+rVV10 gave after the learned potential's quench.", "known_error": "It was 4% from the measured density (root mean square) in 45 oxide glasses and dense films.", "g_per_cm3": 2.99}, "thermal_conductivity": {"method": "Calculated by the harmonic theory of Allen and Feldman, in r²SCAN+rVV10 without spin, by our plane-wave PAW DFT code. That relaxed the cell's atoms again at its volume, to 0.003 eV/Å, and found its force constants by perturbation theory, at 500 eV and Γ. They were interpolated to 4×4×4 wavevectors, with the long-ranged forces of the Born charges. A mode's diffusivity sums its couplings to the others by the heat flux, and we gave that sum's delta function a Gaussian's standard deviation of 1.5 meV, which is four spacings of the lower half of the modes. The modes have Bose–Einstein statistics, and the structure is frozen at every temperature. Anharmonicity, the long free paths of sound waves, any electrons' heat and a film's interfaces are left out.", "known_error": "It usually reads low, and it failed its check on films. For about 55 bulk oxide glasses at room temperature, it gave a median 0.8 of the measured value, and 0.65 to 1.1 for eight in ten. About a quarter of those were measured as diffusivities, which we multiplied by our own heat capacities. For 19 oxide and nitride films the median was 0.8 too, but that range was 0.5 to 1.6, and it predicted the changes between one laboratory's films no better than assuming none. In–Zn and In–Ga–Zn oxides read 0.45 to 0.75, and no oxide of Hf or Zr could be checked. Other temperatures are nearly unchecked, and the cold values can be much lower still, as Si₃N₄'s was at 100 K.", "at_300_k_w_per_m_k": 0.892, "along_x_y_and_z_at_300_k_w_per_m_k": [0.996, 0.797, 0.881], "by_temperature_w_per_m_k": {"100 K": 0.422, "150 K": 0.6, "200 K": 0.728, "250 K": 0.822, "300 K": 0.892, "400 K": 0.986, "500 K": 1.04, "600 K": 1.08}}, "dielectric_response": {"method": "Perturbation theory in r²SCAN+rVV10 by our DFT code, on a shifted 2×2×2 mesh, with the ions' part from the harmonic modes at Γ. One soft mode can dominate that part in a cell.", "known_error": "These weren't themselves checked against measurements. In 356 oxide cells both constants were a median 2% above those of a method in VASP, whose static constant erred by about 25% against measured oxides. That one was 1.6 to 1.8 times too high for five of nine films with much La or Zr, and only 0.4 to 0.6 of the four highest measured constants, those of Nb₂O₅, SrTa₂O₆, LaLuO₃ and a bismuth borate.", "electronic_dielectric_constant": 2.71, "static_dielectric_constant": 7.38, "mean_born_charges_e": {"Al": 2.78, "O": -1.8, "Si": 3.24, "Zr": 4.51}}, "run_times": ["r²SCAN+rVV10 relaxation, perturbation theory with a field and Allen–Feldman sums in our DFT code (98 atoms): 363 s on 16 vCPUs (AMD EPYC)."]}